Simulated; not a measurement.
{"formula": "TiTaO4", "space_group": "P2_1/c", "property": "dielectric response", "method": {"name": "r²SCAN+U (U = 1.4 eV on Ti) finite displacements for the vibrations and the Born charges, by forces and Berry phases, and HSE06 perturbation theory for the electronic permittivity, at 0 K, in its magnetic order", "program": "dft", "known_error": "In our tests of this method on magnetic insulators in which HSE06 gave a value, most of them with a U, the electronic permittivity was typically 5% from the measured one (12 crystals, whose mean errors reached 10%), and the static one typically 7% (15, many measured at room temperature, whose mean errors reached 21%)."}, "notes": ["Perturbation theory here doesn't take r²SCAN with spin, so the electronic permittivity is HSE06's, on the same structure.", "The indices and the reflectance, at normal incidence, hold well below the gap and above the vibrations, and the polarisability is by Clausius and Mossotti's relation. A single permittivity is a mean over directions, and the single index and the reflectance follow from the mean electronic permittivity. The principal indices are listed lowest first, and the birefringence is their spread.", "Tensors have x along a and y in the plane of a and b, and a Born tensor is that of the atom at its site's listed position, with a row for each direction of the field. An element's sites are numbered in the structure's order.", "The listed frequencies are harmonic, at Γ and transverse, with each degenerate set given once. Stability away from Γ wasn't calculated.", "The values leave out spin–orbit coupling.", "The remaining notes are on the crystal's structure and ground state.", "r²SCAN+U can choose the wrong magnetic order, or give one to a crystal that really has none.", "A U can give moments to a compound with one d electron that really has none, as it does the metal SrVO₃, and VO₂, whose ions really pair."], "caution": "Some of these results are doubtful; see the notes after them.", "values": {"static_permittivity": 64.1, "electronic_permittivity": 5.02, "ionic_permittivity": 59.0, "refractive_index": 2.24, "principal_refractive_indices": [2.193, 2.195, 2.333], "birefringence": 0.141, "reflectance_below_the_gap": 0.147, "electronic_polarisability_Å3_per_formula_unit": 9.38, "static_permittivity_tensor": [[44.8, 0, -11.5], [0, 58.9, 0], [-11.5, 0, 88.5]], "electronic_permittivity_tensor": [[5.0, 0, 0.29], [0, 4.81, 0], [0.29, 0, 5.26]], "born_charges_e": [{"site": "Ti", "mean": 3.94, "tensor": [[4.2, 1.58, -0.02], [1.27, 4.08, -0.98], [-0.02, -0.43, 3.52]]}, {"site": "Ta", "mean": 7.62, "tensor": [[7.29, -0.09, 0.34], [0.38, 7.28, -0.1], [0.17, -0.64, 8.29]]}, {"site": "O1", "mean": -2.84, "tensor": [[-3.2, 1.3, -0.52], [1.48, -2.7, -0.31], [-0.2, -0.54, -2.61]]}, {"site": "O2", "mean": -2.94, "tensor": [[-2.54, -1.23, 0.36], [-1.05, -2.99, 1.34], [0.12, 1.12, -3.3]]}], "infrared_active_frequencies_cm-1": [58, 74, 113, 122, 165, 202, 216, 254, 255, 288, 310, 324, 336, 364, 424, 425, 445, 505, 507, 556, 556], "permittivity_that_each_adds": [2.72, 22.2, 8.09, 4.3, 0.4, 5.61, 3.19, 1.08, 1.94, 2.82, 0.06, 3.0, 0.07, 0.29, 0.1, 0.26, 0.21, 1.21, 1.05, 0.2, 0.26], "other_optical_frequencies_cm-1": [140, 289, 300, 418, 421, 444, 511, 532, 636, 660, 712, 863], "highest_polar_longitudinal_frequency_cm-1": 821}, "structure": {"cell": {"a": 5.619, "b": 4.714, "c": 5.643, "beta": 113.39}, "sites": [["Ti", "2a", 0, 0, 0], ["Ta", "2d", 0.5, 0, 0.5], ["O", "4e", 0.1637, 0.1968, 0.366], ["O", "4e", 0.3587, 0.7078, 0.6668]], "relaxed_in": "r²SCAN+U (U = 1.4 eV on Ti)", "starting_structure": "a calculated one from the Alexandria database"}, "ground_state": {"method": "r²SCAN+U", "program": "dft", "energy_above_hull_meV_per_atom": 0, "magnetic_order": "antiferromagnetic"}, "notes_on_the_results": {"notes": ["Of the 59.0 that the ions add to the mean permittivity, 22.2 comes from the vibration at 74 cm⁻¹ (kinetic energy 40% Ta, 33% Ti and 27% O), 8.09 from that at 113 cm⁻¹ (39% Ta, 35% Ti and 26% O) and 5.61 from that at 202 cm⁻¹ (79% O and 16% Ti). The lowest vibration that adds 0.1 or more is at 58 cm⁻¹ (81% Ta and 14% Ti), and adds 2.72. The polar vibrations' mean frequency, weighted by what each adds and taken over inverse squares, is 99 cm⁻¹.", "The lowest optical vibration's kinetic energy is 81% Ta and 14% Ti, and the highest one's 100% O.", "Where the gap without exact exchange is narrow or closed, as it is here, HSE06's electronic permittivity can be far off.", "The structure's symmetry forbids piezoelectricity.", "For comparison, the crystal was relaxed again and calculated wholly in PBEsol, with a U of 4 eV on Ti. Its volume there is 0.3% larger. Its gap on the k-mesh is then 1.68 eV. That gives a mean electronic permittivity of 5.57 and a static one of 62.1, with the lowest vibration at 61 cm⁻¹. That relaxation, and any run in PBEsol with phonons or Berry phases, count in this record's times, but not in its values."]}, "run_times": {"this_property": ["r²SCAN+U finite-difference Γ-point phonons with their ground state (24 atoms, 105 k-points, spin-polarised): 27 min on 16 vCPUs (Intel Xeon).", "r²SCAN+U single point with Berry-phase polarisation, 19 runs (24 atoms, 224 k-points, spin-polarised): 37 s to 4.0 min each on 16 vCPUs, summing to 38 min.", "HSE06 single point (24 atoms, 36 k-points, spin-polarised): 6.7 min on 16 vCPUs (Intel Xeon).", "HSE06 DFPT permittivity and Born charges with their ground state (24 atoms, 36 k-points, further k-points of its own for the field's response, spin-polarised): 6.0 min on 32 vCPUs (AMD EPYC).", "PBEsol+U single point, 4 runs (24 atoms, spin-polarised): from 11 s to 22 s (both of those: 36 k-points) on 4 vCPUs, summing to 60 s.", "PBEsol+U single point (24 atoms, 144 k-points, spin-polarised): 22 s on 16 vCPUs (Intel Xeon).", "PBEsol+U search for the lowest filling of the orbitals, 2 runs (24 atoms, 8 k-points, spin-polarised, light settings): 13 to 59 s each on 4 vCPUs.", "PBEsol+U relaxation (24 atoms, 36 k-points, spin-polarised, 5 steps): 11 s on 16 vCPUs (Intel Xeon).", "PBEsol+U single point with band energies, 2 runs (24 atoms, 144 k-points, spin-polarised): 22 s (bands at 41 k-points) and 50 s (bands at 65 k-points) on 16 vCPUs (Intel Xeon).", "PBEsol+U DFPT Γ-point phonons, permittivity and Born charges with their ground state (24 atoms, 60 k-points, further k-points of its own for the field's response, spin-polarised): 4.3 min on 16 vCPUs (Intel Xeon).", "PBEsol+U DFPT Γ-point phonons with their ground state (24 atoms, 216 k-points, spin-polarised): 11 min on 16 vCPUs (Intel Xeon).", "Together these used 27 vCPU-hours."]}}